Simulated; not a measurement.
{"formula": "MgBeSn2P4", "space_group": "I-4", "property": "point defect", "of": {"defect": "Pr on Mg's site"}, "method": {"name": "HSE06 supercell at one k-point, with the atoms held where r²SCAN left them after a search in PBEsol, and corrected for its size, with the 4f electrons of Pr held in the core, as many as Pr³⁺ has", "program": "VASP 6.6.1, with our DFT code for the band gap and the permittivities, and pydefect 0.10.1 for the correction", "known_error": "This sort of defect wasn't checked systematically, but donors' levels deeper than 0.1 eV were 0.3 eV from measured ones on average, and anion vacancies' 0.5 eV; any level at which the 4f shell of Pr gains or loses an electron is missing, and so is any charge that needs one."}, "notes": ["Charges from +1 to −1 were calculated, in a supercell of 48 atoms whose images lie 10.5 Å apart. There, at one mean-value k-point, away from Γ, VASP relaxed nine defect structures with PBEsol, and then, with r²SCAN, the best at each charge that the defect held. A relaxation stops, often at its first step in the second functional, once it is predicted to gain under 4 meV more in the first or 8 meV in the second, and that gain is counted. One that runs out of steps may have up to 50 meV left. The size correction (after Kumagai and Oba) uses a static permittivity of 11.4 to 11.7 by axis.", "This Pr has its usual valence at a charge of +1, so at −1 the last electrons may be trapped on the host's atoms beside it. Only the nearest neighbours are listed, so longer bonds may be left out.", "The remaining notes are on the crystal's structure and ground state.", "The gap in r²SCAN is typically 20 to 30% too narrow, by our tests."], "values": {"host_band_gap_eV": 1.88, "stable_charges": [1, -1], "further_charges_may_be_stable": true, "transition_levels": [{"charges": "+1/-1", "above_valence_band_eV": 1.68, "below_conduction_band_eV": 0.2}]}, "structure": {"cell": {"a": 5.613, "c": 11.34}, "sites": [["Mg", "2a", 0, 0, 0], ["Be", "2c", 0, 0.5, 0.25], ["Sn", "2b", 0, 0, 0.5], ["Sn", "2d", 0, 0.5, 0.75], ["P", "8g", 0.2251, 0.2739, 0.1346]], "relaxed_in": "r²SCAN", "starting_structure": "a calculated one from the Open Quantum Materials Database"}, "ground_state": {"method": "r²SCAN", "program": "our DFT code", "energy_above_hull_meV_per_atom": 30, "magnetic_order": "none"}, "notes_on_the_results": {"notes": ["VASP then ran HSE06 on three of the defect's structures and on the perfect cell, with the atoms held. Those are the states that were stable in r²SCAN or might become so, and the hybrid hasn't tested any other charge. The valence-band top is the perfect cell's highest level, moved by r²SCAN's step from its k-point to the true top, and the gap of 1.9 eV is HSE06's by our DFT code. These values leave out spin–orbit coupling, which narrows the ground state's gap by 0.02 eV.", "As the Fermi level rises through the gap, the defect's charge goes from +1 to −1. (+1/−1) lies 1.68 eV above the valence-band top and 0.20 eV below the conduction-band bottom. It takes more than one electron at once, but there the charge 0 lies 0.03 eV higher, so near that a negative U isn't shown.", "Counting from the valence-band top, the study from r²SCAN's energies, in the same gap, has (+1/−1) at 1.59 eV.", "At a charge of +1, it has 4 P at 2.77 Å, where Mg had 4 P at 2.51 Å. At a charge of −1, it has 4 P at 2.72 to 2.99 Å and 1 Sn at 3.29 Å, where Mg had 4 P at 2.51 Å, and lies 0.7 Å off the site, and one P atom has moved 0.9 Å off its site, and two P have formed a bond of 2.24 Å.", "The 4f electrons of Pr are held in the core, so any band edge, level or trapping that they would bring is left out. At a charge of −1 the extra electrons spread widely from each of the search's usual starting structures that settled in PBEsol, whose conduction band lies too low. So two distorted starting structures were relaxed again at a k-point where that band lies 0.30 eV higher. The lowest structure that kept those electrons localised was relaxed in r²SCAN at the usual k-point, and kept them there too."]}, "run_times": {"this_property": ["Our DFT code, r²SCAN single point (8 atoms, 4×4×4 k-mesh): 4 s on 4 vCPUs (AMD EPYC).", "Our DFT code, HSE06 single point with band energies (8 atoms, 75 k-points, bands at 3 k-points): 85 s on 16 vCPUs (Intel Xeon).", "Our DFT code, r²SCAN single point with band energies (8 atoms, 5×5×5 k-mesh, bands at 4 k-points): 6 s on 4 vCPUs (Intel Xeon 6975P-C).", "Our DFT code, r²SCAN DFPT Γ-point phonons, permittivity and Born charges with their ground state (8 atoms, 75 k-points, further k-points of its own for the field's response): 62 s on 4 vCPUs (Intel Xeon Platinum 8488C).", "pydefect, finite-size charge corrections, 12 runs: 2 to 3 s each on 4 vCPUs (Intel Xeon), summing to 25 s.", "Its runs, timed or not, include those on the perfect crystal, and the semilocal search for the defect's structures."]}}